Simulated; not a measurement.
{"material": "amorphous Fe₉₀Ta₁₀", "nominal_atomic_percent": {"Fe": 90.0, "Ta": 10.0}, "how_its_cells_were_made": "The learned potential PET-OMat-S 1.0 cooled 4 melts of about 100 atoms (starting temperature 1800 to 2000 K) at 14 to 130 K/ps, with its pressure corrected to DFT's, to 45% of their starting temperature, and then to 300 K in a few ps. VASP, in r²SCAN at one k-point, with collinear spin from a ferromagnetic start, then relaxed each glass's atoms and volume at 0 K. So fast a quench leaves more disorder than a real glass has, and the composition may really crystallise or unmix.", "cell": "Number 3 of 3. One cell's values scatter about the glass's.", "atoms_in_the_cell": {"Fe": 90, "Ta": 10}, "structure": {"method": "A learned potential's quench, relaxed in r²SCAN by VASP.", "cubic_cell_side_angstrom": 10.807, "positions_angstrom": {"Fe": [[5.27, 4.75, 0.56], [3.56, 2.19, 6.09], [1.25, 1.14, 4.44], [5.43, 8.24, 4.35], [5.2, 2.66, 9.56], [10.65, 5.67, 0.14], [1.39, 4.7, 9.14], [0.54, 2.77, 7.92], [6.38, 9.59, 7.98], [9.78, 2.9, 4.58], [9.54, 6.44, 2.25], [0.35, 7.99, 1.2], [2.18, 9.16, 7.5], [5.39, 10.65, 3.17], [1.6, 10.76, 9.06], [3.19, 3.54, 10.58], [7.93, 1.15, 5.39], [7.71, 1.7, 9.51], [4.0, 0.28, 7.72], [8.31, 10.1, 9.84], [9.77, 7.34, 6.25], [9.36, 1.52, 0.49], [3.48, 2.09, 3.66], [1.09, 3.83, 0.83], [8.09, 8.42, 1.7], [10.5, 5.32, 4.31], [5.5, 7.37, 8.35], [3.01, 7.02, 8.57], [6.29, 5.67, 4.58], [1.24, 3.46, 3.33], [8.07, 7.17, 4.15], [1.64, 0.68, 6.84], [4.34, 9.93, 0.67], [1.1, 2.02, 10.2], [10.07, 0.95, 8.95], [5.67, 1.76, 4.51], [9.7, 3.48, 9.91], [9.89, 3.87, 2.0], [9.73, 8.69, 3.6], [4.22, 4.13, 4.66], [1.32, 10.57, 0.78], [6.08, 10.3, 5.7], [8.31, 5.05, 0.48], [0.05, 1.56, 2.34], [2.22, 8.6, 10.36], [4.18, 9.23, 9.19], [5.21, 3.9, 6.91], [2.76, 8.28, 1.89], [6.81, 6.26, 9.94], [7.09, 4.02, 9.16], [9.61, 10.28, 1.7], [4.54, 7.23, 0.03], [5.82, 3.84, 2.86], [8.58, 5.29, 5.79], [3.01, 8.14, 4.34], [6.48, 8.62, 10.38], [0.99, 9.85, 3.06], [4.36, 8.74, 6.69], [6.87, 5.63, 7.37], [5.6, 8.51, 2.01], [2.97, 2.57, 8.38], [1.21, 3.21, 5.7], [8.72, 9.53, 5.81], [7.08, 3.49, 5.26], [8.22, 0.22, 7.6], [2.44, 6.08, 0.17], [3.14, 10.65, 2.58], [2.3, 1.87, 1.54], [10.21, 0.96, 6.32], [3.4, 0.95, 10.22], [8.98, 7.46, 10.59], [0.58, 9.57, 5.43], [9.09, 5.57, 8.74], [10.43, 9.55, 7.67], [6.89, 7.81, 6.22], [2.7, 4.61, 7.06], [1.23, 5.74, 2.28], [10.8, 5.02, 6.92], [10.49, 9.51, 10.19], [3.31, 4.1, 2.14], [8.11, 4.68, 3.3], [5.78, 0.29, 9.74], [7.55, 9.84, 3.67], [8.21, 7.93, 8.28], [2.21, 5.36, 4.57], [4.46, 5.1, 8.99], [7.2, 3.02, 0.71], [9.77, 0.27, 4.06], [0.82, 7.47, 3.83], [6.76, 6.38, 1.88]], "Ta": [[4.93, 1.93, 1.37], [3.47, 10.54, 5.11], [7.88, 1.92, 2.91], [1.58, 7.09, 6.31], [4.24, 6.29, 2.88], [6.13, 1.65, 7.3], [0.35, 7.29, 9.02], [7.01, 10.73, 1.12], [4.44, 6.32, 6.1], [8.8, 3.05, 7.29]]}}, "density": {"method": "The volume that VASP's r²SCAN gave after the learned potential's quench.", "known_error": "Against 31 measured amorphous metals it was 3% high on average, and its root-mean-square error in a change was 9%.", "g_per_cm3": 8.99}}